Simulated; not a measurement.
{"fragment": "CH3CH2CH2CH3", "formula": "C4H10", "face": "Ru(10-11)", "about": "Part of a network of reactions for the thermal atomic layer deposition of Ru on itself. The slab was cut from the crystal at rev-vdW-DF2's lattice (a = 2.711, c = 4.276 Å), and is 6.5 Å thick, with its lowest 50% of atoms held. In rev-vdW-DF2 its surface energy is 10% above that of the lowest face that was tried, (0001). In rev-vdW-DF2's tests of this slab with Cl, CO and an adatom, a finer k-mesh than the energies' moved an energy of adsorption by up to 0.02 eV (1.0%), a wider cell (where the site was the same) by 0.008 eV (0.4%), and more held layers by 0.09 eV (4.8%), where the percentages are of those energies' mean size.", "method": "Plane-wave PAW DFT. rev-vdW-DF2 made the structures and vibrations, from starts that learned potentials proposed, and r²SCAN+rVV10, optB88-vdW and RPBE are single points on those structures. optB88-vdW is close kin to rev-vdW-DF2, so their agreement shows little, and RPBE has no dispersion, so it binds large fragments too weakly. A star marks what is adsorbed. Each fragment is alone in its cell on a clean face, where a film that grows is crowded and rough. Energies are electronic, with no zero-point energy unless they say so. The slab is Ru56, with its lowest 28 atoms held, in a cell of 0.93 nm² by 25 Å, with a dipole correction. Its k-mesh is 2×2 shifted for structures and 3×3 for energies, which are extrapolated from a Gaussian smearing of 0.2 eV. Each energy had a search for lower electronic states. rev-vdW-DF2's also tested for a magnet, and the other methods have spin only where it found one. Free molecules and solids were relaxed in rev-vdW-DF2 too, in cells and meshes of their own, and each method has one cutoff for them and the slab. Atoms count as bonded within 1.22 times the sum of their covalent radii plus 0.1 Å, and hollows of different stacking aren't told apart. Wavenumbers are with the slab held still, so by the reduced mass the stretch of a bond to one of its atoms is too low, by up to about half where that atom is much the lighter.", "search": "The learned potential PET-MAD relaxed 112 starts, which were made by docking it at random sites. It then tried 64 changes to the lowest. Another learned potential relaxed 144 more starts. DFT relaxed 5 of the proposed structures.", "known_errors": ["Against 9 binding energies of H, O and small molecules on Ru, Rh and Ir, derived from measurements, the mean absolute error was 0.33 eV (29% of the mean size) in rev-vdW-DF2, 0.49 (43%) in r²SCAN+rVV10, 0.33 (29%) in optB88-vdW and 0.29 (25%) in RPBE. In rev-vdW-DF2, all of them were too strong. RPBE's error is mostly that of NH₃ and two alkanes, which it binds too weakly or not at all. In rev-vdW-DF2, 7 differences between them of over 0.2 eV (0.61 on average) were 25% off, and 100% had the right sign. So rev-vdW-DF2 missed our pass mark (0.2 eV and 25%, with differences under 50% off and 85% right in sign). Trends between faces are barely tested. No measured case had a halogen, a precursor or a large ligand, or was on Mo or a compound.", "A random 75 early fragments were searched again, about three times as hard and from another seed. In rev-vdW-DF2 that found a state over 0.1 eV lower (3% of a mean formation energy) in 6 of them, by at most 0.8 eV. The larger ones among them had had about 50 to 65 starts on PET-MAD, where later ones have 112."], "adsorption_energy_eV": {"reaction": "CH3CH2CH2CH3(g) → CH3CH2CH2CH3*", "rev-vdW-DF2": -0.59, "r²SCAN+rVV10": -0.78, "optB88-vdW": -0.66, "RPBE": 0.29, "range": "1.07 eV, 184% of their mean size (0.19 eV without RPBE)", "signs": "differ, but only by RPBE's"}, "formation_energy_eV": {"reaction": "4 CH4(g) → CH3CH2CH2CH3* + 3 H2(g)", "rev-vdW-DF2": 1.36, "r²SCAN+rVV10": 1.43, "optB88-vdW": 1.3, "RPBE": 2.68, "range": "1.38 eV, 82% of their mean size (0.13 eV without RPBE)", "signs": "agree"}, "desorption": {"about": "Whole, by detailed balance with an ideal gas, assuming that every collision sticks with no barrier, on 15 sites a nm². It may react sooner. The adsorbate's atoms vibrate harmonically on a rigid slab, with imaginary modes and those under 50 cm⁻¹ raised to that, which understates the entropy of what is loosely bound.", "°C": [200, 300, 400], "rev-vdW-DF2_zero_point_change_on_adsorbing_eV": -0.03, "free_energy_of_adsorption_at_10_Pa_eV": {"rev-vdW-DF2": [0.53, 0.76, 0.99], "r²SCAN+rVV10": [0.34, 0.58, 0.81], "optB88-vdW": [0.47, 0.7, 0.93]}, "log10_rate_constant_per_s": {"rev-vdW-DF2": [9.7, 10.7, 11.4], "r²SCAN+rVV10": [7.7, 9.0, 10.0], "optB88-vdW": [9.0, 10.1, 10.9], "range": [2.0, 1.7, 1.4]}, "unbound_at_this_structure_or_too_weakly_bound_for_a_rate_in": ["RPBE"]}, "in_rev-vdW-DF2": {"bonded": "no bond to the slab", "bonds_to_the_slab_Å": "none, and the nearest contact is 2.02 Å", "own_bonds_Å": {"C1–C5": 1.52, "C5–C8": 1.53, "C8–H9": 1.14, "C8–C11": 1.52}, "bader_charge_e": 0.02, "bader_charges_e": {"C1": 0.01, "C5": 0.06, "C8": 0.02, "C11": 0.03}, "work_function_eV": {"clean": 5.2, "with_it": 4.38}, "largest_move_of_a_slab_atom_Å": 0.03, "wavenumbers_cm-1": "25 44 50 69 98 142 162 240 270 318 418 752 814 826 912 949 999 1042 1119 1164 1176 1254 1266 1302 1322 1358 1410 1420 1427 1429 1433 1444 2481 2650 2914 2916 2933 2953 2968 2975 3002 3014", "poses_and_their_eV_above_it_on_the_structures_mesh": [["no bond to the slab", 0.0], ["no bond to the slab", 0.02], ["H to 1 Ru", 0.02]], "structure_Å": "C1 0.00 0.00 3.03; H2 -1.08 0.03 2.84; H3 0.27 0.88 3.63; H4 0.56 0.14 2.06; C5 0.43 -1.31 3.67; H6 1.53 -1.32 3.82; H7 -0.02 -1.39 4.67; C8 0.03 -2.55 2.87; H9 0.61 -2.47 1.89; H10 -1.05 -2.52 2.65; C11 0.42 -3.88 3.49; H12 -0.05 -4.00 4.48; H13 0.11 -4.72 2.86; H14 1.51 -3.95 3.62"}, "run_times": ["a search for a fragment's poses with the learned potential PET-MAD (70 atoms): 418 s on 16 vCPUs (AMD EPYC).", "relaxations with a learned potential, and not DFT (70 atoms): 36 s on one shared H100.", "rev-vdW-DF2 relaxation of a slab, 6 runs (56 to 70 atoms): 27 to 947 s each on 16 vCPUs (AMD EPYC, Intel Xeon).", "rev-vdW-DF2 single point on a slab, with a search for lower electronic states, 3 runs (56 to 70 atoms): 19 to 386 s each on 16 vCPUs (AMD EPYC).", "r²SCAN+rVV10 single point on a slab, with a search for lower electronic states, 2 runs (56 to 70 atoms): 107 to 379 s each on 16 vCPUs (AMD EPYC, Intel Xeon).", "optB88-vdW single point on a slab, with a search for lower electronic states, 2 runs (56 to 70 atoms): 68 to 69 s each on 16 vCPUs (Intel Xeon).", "RPBE single point on a slab, with a search for lower electronic states, 2 runs (56 to 70 atoms): 29 to 64 s each on 16 vCPUs (AMD EPYC, Intel Xeon).", "rev-vdW-DF2 force constants of an adsorbate by finite differences in the DFT code, 3 runs (70 atoms): 485 to 1,929 s each on 16 vCPUs (AMD EPYC, Intel Xeon)."]}